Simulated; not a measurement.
{"formula": "InAs", "space_group": "F-43m", "property": "point defect", "of": {"defect": "Sr on In's site"}, "method": {"name": "HSE06 supercell at one k-point, with the atoms relaxed from where r²SCAN+rVV10 left them after a search in PBEsol, and corrected for its size, with r²SCAN+rVV10's changes of energy in a larger supercell of 128 atoms", "program": "VASP 6.6.1, with our DFT code for the band gap and the permittivities, our DFT code for the step to the valence-band top, and pydefect 0.10.1 for the correction", "known_error": "Only two deep acceptors' levels were checked, which were 0.06 and 0.13 eV deeper than measured; those tests had no larger supercell and no relaxation in the hybrid. This method failed a later check on impurities in Ge, which was that check's only host with a gap under 1 eV. It missed 9 of 19 measured levels, and we allowed at most a fifth. With each missed one put at a band edge, it was off by 31% of the gap on average, and a guess of mid-gap by 24%. That leaves out 11 more, which it hadn't settled or hadn't been run for. Any check of this hybrid's levels against measurement, here or in the notes, used r²SCAN's step from the supercell's highest filled level to the valence-band top. None was repeated with the hybrid's own step, which is used here. That step is calculated in our DFT code, and is taken to be the same in VASP."}, "caution": "Some of these results are doubtful; see the notes after them.", "structure": {"cell": {"a": 6.082}, "sites": [["In", "4a", 0, 0, 0], ["As", "4c", 0.25, 0.25, 0.25]], "relaxed_in": "r²SCAN+rVV10", "starting_structure": "a measured one from the Crystallography Open Database"}, "values": {"host_band_gap_eV": 0.43, "stable_charges": [0, -1], "transition_levels": [{"charges": "0/-1", "above_valence_band_eV": 0.33, "below_conduction_band_eV": 0.09}]}, "ground_state": {"method": "r²SCAN+rVV10", "program": "our DFT code", "energy_above_hull_meV_per_atom": 0, "magnetic_order": "none"}, "notes_on_the_results": {"notes": ["Charges from +1 to −1 were calculated, in a supercell of 54 atoms whose images lie 12.9 Å apart. There, at one mean-value k-point, away from Γ, VASP relaxed ten defect structures with PBEsol, and then, with r²SCAN+rVV10, the best at each charge that the defect held. A relaxation stops, often at its first step in the second functional, once it is predicted to gain under 4 meV more in the first or 8 meV in the second, and that gain is counted. One that runs out of steps may have up to 50 meV left. The size correction (after Kumagai and Oba) uses a static permittivity of 14.9, from our DFT code's perturbation theory with r²SCAN. That functional gives this crystal a direct gap of only 0.15 eV, so the permittivity is a rough one, from a coarse k-mesh that avoids the points of high symmetry.", "VASP then relaxed the perfect cell and three of the defect's structures in HSE06, on the same lattice but without dispersion forces. The perfect cell's atoms hardly moved. The valence-band top is the perfect cell's highest level, moved by HSE06's own step from its k-point to the true top, and the gap of 0.4 eV is HSE06's by our DFT code. The step from the perfect cell's highest filled level to the valence-band top is 0.16 eV, by two HSE06 runs in our DFT code on r²SCAN+rVV10's structures: the perfect supercell at its one k-point, and the crystal's own cell on a k-mesh. Having only one k-point shifts that level, usually downwards through the exact exchange, and counting the step from it cancels that error.", "With r²SCAN+rVV10, VASP also relaxed the states that are stable or nearly so in a larger supercell, of 128 atoms whose images lie 17.2 Å apart, and corrected them likewise. That changed their energies by +0.54 eV at +1, +0.14 eV at 0 and −0.02 eV at −1. HSE06 wasn't run in that cell, and its energies at those charges are given the same changes. A still larger cell might move a level by up to as much again, either way.", "As the Fermi level rises through the gap, the defect's charge goes from 0 to −1. (0/−1) lies 0.33 eV above the valence-band top and 0.09 eV below the conduction-band bottom. No positive state was found to be stable in the gap (though the crossing (+1/0) lies only 0.02 eV inside the valence band).", "Counting from the valence-band top, the study from r²SCAN+rVV10's energies, in the same gap, has (0/−1) at 0.38 eV.", "At a charge of −1, it has 4 As at 2.90 to 2.97 Å, where In had 4 As at 2.63 Å, and lies 0.9 Å off the site, and one As atom has moved 1.2 Å away from the defect's site. At a charge of 0, with one unpaired electron and 57% of the atoms' spin on two As, it has 4 As at 2.87 to 3.00 Å, where In had 4 As at 2.63 Å, and lies 0.9 Å off the site, and one As atom has moved 0.9 Å away from the defect's site.", "At a charge of +1 it can rearrange, but the best such structure that was found misses being stable by 0.02 eV where it comes nearest: it has 4 As at 2.95 to 3.13 Å, where In had 4 As at 2.63 Å, and lies 1.2 Å off the site, and one As atom has moved 1.2 Å away from the defect's site, and two As have formed a bond of 2.62 Å.", "The defect's own relaxation in HSE06 gained 0.03 eV at +1, 0.05 eV at 0 and 0.05 eV at −1.", "At a charge of +1 the larger supercell changed the energy by far more than is usual, so the two cells may have relaxed to different structures, and the energies and levels there are less sure. Only the nearest neighbours are listed, so longer bonds may be left out.", "The level (0/−1) lies so near the conduction-band bottom that the charge −1 may not be stable.", "The functionals r²SCAN+rVV10 and HSE06 agree that this defect can turn negative (an acceptor level), and that it is stable at a charge of 0 and −1. A level counts here however deep it is, and needn't dope the crystal. The one level that can be compared is (0/−1): r²SCAN+rVV10 and HSE06 put it 88% and 77% of the way up their gaps, and differ by 11% of the gap. These results aren't independent: the hybrid starts from r²SCAN+rVV10's structures and spins and tries no other charge, and r²SCAN+rVV10 takes HSE06's band edges. The defect wasn't calculated in DD-RSH-CAM.", "The remaining notes are on the crystal's structure and ground state.", "In r²SCAN+rVV10, a gap as narrow as this crystal's is often half the real one, or less."]}, "run_times": {"this_property": ["Our DFT code, r²SCAN single point, 2 runs (2 atoms): 2 s (6×6×6 k-mesh) and 6 s (9×9×9 k-mesh) on 4 vCPUs (AMD EPYC 9R45).", "Our DFT code, r²SCAN single point with band energies, 4 runs (2 atoms, 7×7×7 k-mesh): from 3 s (bands at 2 k-points) to 5 s (bands at 4 k-points) on 4 vCPUs, summing to 16 s.", "Our DFT code, HSE06 single point with band energies, 2 runs (2 atoms, 7×7×7 k-mesh): 5 s (bands at 1 k-point) and 17 s (bands at 2 k-points) on 16 vCPUs (AMD EPYC).", "Our DFT code, r²SCAN DFPT permittivity and Born charges with their ground state (2 atoms, 5×5×5 k-mesh): 16 s on 4 vCPUs (Intel Xeon Platinum 8488C).", "Our DFT code, r²SCAN DFPT Γ-point phonons with their ground state (2 atoms, 5×5×5 k-mesh): 31 s on 4 vCPUs (Intel Xeon Platinum 8259CL).", "pydefect, finite-size charge corrections, 16 runs: 2 s each on 4 vCPUs, summing to 32 s.", "Our DFT code, HSE06 single point of the perfect supercell for the step to the valence-band top (54 atoms, 1 k-point): 71 s on 16 vCPUs (Intel Xeon).", "Our DFT code, HSE06 single point with band edges for the step to the valence-band top (2 atoms, 392 k-points): 26 s on 16 vCPUs (Intel Xeon).", "Its runs, timed or not, include those on the perfect crystal, and the semilocal search for the defect's structures."]}}